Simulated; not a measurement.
{"what": "the Al 2p XPS line, atom by atom", "series": ["the Al 2p line in this stack, by the atom's bonds and depth, with typical atoms of the commonest and the most unlike bondings", "the core lines of amorphous Al₂O₃ between electrodes, by the electrode", "the Al 2p line of Al in each bonding at an interface, from that of the amorphous Al₂O₃ there, by the stack"], "stack": "amorphous Al₂O₃ between Mo(110) electrodes", "model": "The clean cell has 245 atoms and an area of 112 Å², with sides of 10.3 and 10.9 Å. It repeats the electrode and the oxide with no vacuum, so it's a shorted capacitor with two interfaces, whose outer planes of metal are 18.4 Å apart. The electrode is 5 atomic planes of bcc Mo(110). It has r²SCAN's lattice. The oxide has its exact formula, with no further oxygen for the electrode. So thin a glass lies partly in layers along the electrodes. The learned potential PET-MAD melted the oxide and cooled it over 19 ps to its bulk's density, with springs that kept the electrode whole and the layers from mixing. r²SCAN took the lowest of 3 such stacks, moved oxygen between its faces and its middle to let out a frozen charge, tried 56 local disturbances on it (none of the last round lowered it by over 0.06 eV), and relaxed its atoms and period. It is one model, and a real interface has many structures. A barrier comes from a straight line through the oxide's inner potentials, extended towards the metal, though in a glass they can bend. ", "method": "XPS binding energies by ΔSCF in VASP 6.6.1, with plane waves to 420 eV and PAW potentials, in the meta-GGA r²SCAN, the meta-GGA LAK and the GGA PBEsol, each self-consistent. A binding energy is the total energy with one core electron taken from one atom, less the ground state's, with the atoms held. The valence electrons relax about the hole. The hole is spherical and has no spin, and the other core electrons are frozen, so there are no multiplets, spin–orbit splittings, satellites or widths. The structures were relaxed beforehand in our DFT code's r²SCAN. The runs have the one k-point (¼, ¼, 0), 0.2 eV of Gaussian smearing and no spin. The electron goes to the Fermi level, so the cell stays neutral. The hole's periodic images are removed by this study's own model of a Gaussian charge between grounded plates, with the oxide's calculated optical permittivity. The metal's electrons screen the hole, partly on its own atom, whose gain is counted in the bands within about 1 eV of the Fermi level. Holes are made only in the metal and within about 5.5 Å of it, since in so small a cell a further one and its images can pull the oxide's conduction band down to the Fermi level. The PAW files are Al_GW, Mo_sv and O. Where mixing didn't settle, a run went on by direct minimisation, and any error from FEXCP is that first try's.", "known_errors": "Against measurements, this study's HSE06 values (r²SCAN's at metals) were off on average by 0.32 eV (28.4%) in 55 shifts of atoms at interfaces or defects (with the right sign in 50 of the 51 of 0.3 eV or more), 0.33 eV (12.1%) in 16 shifts between layers (with the right sign in 16 of the 16 of 0.3 eV or more) and 0.42 eV (42% of a typical shift of 1 eV) in 38 lines counted from another element's or from a metal's Fermi level. Our marks are 25% with nine right signs in ten for each of the first two groups, and 0.5 eV for the third. By those, the first misses. Without GeO₂'s values, whose miss led us to change Ge's PAW file, the first group was 0.29 eV (26.6%) off, and the first misses. 49 more measured values have no calculated one. A measured peak's assignment to a bonding is itself often inferred, and some were measured on another shell, as Ga's and Ge's 3d. As a test of the frozen core, HSE06's shifts between gas molecules were set against all-electron ΔSCF in PySCF: Al 2p was, on average over 2 shifts, 0.15 eV (12%) off. The oxide's binding energies include this model's interface dipole, and are probably too high: against 18 measurements, such stacks' barriers for electrons in our DFT code's HSE06 were 0.8 eV off on average (25%) with oxidised interfaces and 1.3 eV (42%) with stoichiometric ones, mostly too low. In r²SCAN, in two stacks on Ru, a 4 × 4 mesh of k-points lowered the metal's line by 0.12 to 0.13 eV, which can be most of a metal atom's shift, and six of the oxide's by up to 0.06 eV (6% of a shift of 1 eV). In four stacks, twice the area moved eight of the oxide's lines by −0.07 to +0.12 eV. It raised most those whose hole draws part of an electron into the oxide, as happens where the barrier is low. ", "conventions": "A shift is positive where the binding energy is higher, and counts from a layer's mean line in the clean stack: Al 2p from that of the amorphous Al₂O₃. A mean line is that of the layer's regular inner atoms, with their mean initial state and the mean screening of up to three of them. In the oxide they are those 3 to 5.5 Å from the metal, which screens them more than it would a thick film, and so unevenly that this zero is uncertain by a few tenths of an eV. A shift's initial-state part is that of the core's Kohn–Sham level in the ground state, and its final-state part is the rest, which comes from how the hole is screened. Each binding energy is calculated as a difference from the same line in a gas, and put on an absolute scale by the measured Al 2p at 79.33 eV in Al(C₅H₇O₂)₃ (as given in Schaaf, Lawrence Berkeley Laboratory preprint LBL-4176, 1975, on an old scale that is probably about 0.2 eV low). A shift uses no measured value. Bader charges are our DFT code's, in r²SCAN, without the hole. Atoms keep their numbers in the clean stack. A depth counts from the plane that divides two layers, which an interface's own atoms can lie on either side of.", "mean_lines": [{"line": "Al 2p", "layer": "amorphous Al₂O₃", "inner_atoms": 23, "of_which_a_hole_counts_in_the_mean": 3, "shift_eV": "the zero", "part of the line that is screening by the other layers, in the continuum model, eV": -0.38}], "atoms_with_a_hole": [{"atom": "Al136", "place": "2.2 Å into the amorphous Al₂O₃ from the electrode's outer plane at interface 1", "bonds_angstrom": {"O201": 1.875, "O90": 1.882, "Mo76": 2.659, "Mo79": 2.783, "Mo72": 3.059, "Mo80": 3.094}, "bader_charge": 1.55, "Al 2p shift, eV": {"r²SCAN": -1.52, "LAK": -1.55, "PBEsol": -1.28}, "parts_of_PBEsol's_shift_eV": {"initial_state": 0.01, "final_state": -1.29}, "Al 2p binding energy from the Fermi level, eV": {"r²SCAN": 73.77, "LAK": 73.73, "PBEsol": 73.93}, "its_gain_of_electrons_with_the_hole_in_r²SCAN": 0.08}, {"atom": "Al199", "place": "2.3 Å into the amorphous Al₂O₃ from the electrode's outer plane at interface 1", "bonds_angstrom": {"O103": 1.794, "O126": 1.865, "O147": 1.911, "Mo72": 2.664, "Mo73": 2.972}, "bader_charge": 1.89, "Al 2p shift, eV": {"r²SCAN": -1.7, "LAK": -1.74, "PBEsol": -1.49}, "parts_of_PBEsol's_shift_eV": {"initial_state": -0.38, "final_state": -1.11}, "Al 2p binding energy from the Fermi level, eV": {"r²SCAN": 73.58, "LAK": 73.54, "PBEsol": 73.73}, "its_gain_of_electrons_with_the_hole_in_r²SCAN": 0.05}, {"atom": "Al232", "place": "2.3 Å into the amorphous Al₂O₃ from the electrode's outer plane at interface 1", "bonds_angstrom": {"O231": 1.811, "O204": 1.82, "O147": 1.826, "Mo76": 2.704}, "bader_charge": 2.04, "Al 2p shift, eV": {"r²SCAN": -1.36, "LAK": -1.37, "PBEsol": -1.18}, "parts_of_PBEsol's_shift_eV": {"initial_state": -0.09, "final_state": -1.09}, "Al 2p binding energy from the Fermi level, eV": {"r²SCAN": 73.93, "LAK": 73.91, "PBEsol": 74.04}, "its_gain_of_electrons_with_the_hole_in_r²SCAN": 0.04}, {"atom": "Al228", "place": "4.8 Å into the amorphous Al₂O₃ from the electrode's outer plane at interface 1", "bonds_angstrom": {"O226": 1.794, "O201": 1.821, "O206": 1.824, "O130": 1.869, "O126": 2.043}, "bader_charge": 2.59, "Al 2p shift, eV": {"r²SCAN": -0.04, "LAK": -0.05, "PBEsol": -0.04}, "parts_of_PBEsol's_shift_eV": {"initial_state": 0.0, "final_state": -0.04}, "Al 2p binding energy from the Fermi level, eV": {"r²SCAN": 75.24, "PBEsol": 75.18}, "its_gain_of_electrons_with_the_hole_in_r²SCAN": 0.01}, {"atom": "Al174", "place": "5.2 Å into the amorphous Al₂O₃ from the electrode's outer plane at interface 1", "bonds_angstrom": {"O221": 1.703, "O90": 1.754, "O226": 1.807, "O211": 1.818}, "bader_charge": 2.58, "parts_of_PBEsol's_shift_eV": {"initial_state": -0.29, "final_state": 0.08}, "Al 2p binding energy from the Fermi level, eV": {"r²SCAN": 75.05, "LAK": 75.01, "PBEsol": 75.01}, "its_gain_of_electrons_with_the_hole_in_r²SCAN": 0.01}, {"atom": "Al104", "place": "5.0 Å into the amorphous Al₂O₃ from the electrode's outer plane at interface 2", "bonds_angstrom": {"O182": 1.798, "O241": 1.8, "O109": 1.847, "O95": 1.857, "O214": 1.988}, "bader_charge": 2.58, "parts_of_PBEsol's_shift_eV": {"initial_state": 0.19, "final_state": -0.04}, "Al 2p binding energy from the Fermi level, eV": {"r²SCAN": 75.49, "LAK": 75.52, "PBEsol": 75.36}, "its_gain_of_electrons_with_the_hole_in_r²SCAN": 0.05}, {"atom": "Al244", "place": "3.1 Å into the amorphous Al₂O₃ from the electrode's outer plane at interface 2", "bonds_angstrom": {"O102": 1.754, "O107": 1.794, "O202": 1.813, "O171": 1.82}, "bader_charge": 2.59, "Al 2p shift, eV": {"r²SCAN": 0.03, "LAK": 0.04, "PBEsol": 0.07}, "parts_of_PBEsol's_shift_eV": {"initial_state": 0.17, "final_state": -0.1}, "Al 2p binding energy from the Fermi level, eV": {"r²SCAN": 75.32, "LAK": 75.32}, "its_gain_of_electrons_with_the_hole_in_r²SCAN": 0.0}, {"atom": "Al188", "place": "3.0 Å into the amorphous Al₂O₃ from the electrode's outer plane at interface 2", "bonds_angstrom": {"O230": 1.85, "O102": 1.851, "O227": 1.86, "O137": 1.883, "O213": 2.023, "O142": 2.094}, "bader_charge": 2.6, "parts_of_PBEsol's_shift_eV": {"initial_state": -0.05, "final_state": -0.2}, "Al 2p binding energy from the Fermi level, eV": {"r²SCAN": 75.02, "LAK": 75.04, "PBEsol": 74.96}, "its_gain_of_electrons_with_the_hole_in_r²SCAN": 0.02}, {"atom": "Al195", "place": "2.4 Å into the amorphous Al₂O₃ from the electrode's outer plane at interface 2", "bonds_angstrom": {"O162": 1.834, "O182": 1.858, "O134": 1.921, "O139": 2.007, "Mo4": 2.798, "Mo9": 3.141}, "bader_charge": 2.27, "Al 2p shift, eV": {"PBEsol": -1.0}, "parts_of_PBEsol's_shift_eV": {"initial_state": -0.06, "final_state": -0.94}, "Al 2p binding energy from the Fermi level, eV": {"r²SCAN": 74.16, "LAK": 74.16, "PBEsol": 74.22}, "its_gain_of_electrons_with_the_hole_in_r²SCAN": 0.04}, {"atom": "Al185", "place": "2.3 Å into the amorphous Al₂O₃ from the electrode's outer plane at interface 2", "bonds_angstrom": {"O107": 1.818, "O145": 1.834, "O151": 1.859, "Mo11": 2.777, "Mo7": 2.906, "Mo6": 2.999}, "bader_charge": 1.89, "parts_of_PBEsol's_shift_eV": {"final_state": -0.91}, "Al 2p binding energy from the Fermi level, eV": {"r²SCAN": 74.04, "LAK": 74.01, "PBEsol": 74.15}, "its_gain_of_electrons_with_the_hole_in_r²SCAN": 0.06}], "agreement_of_the_functionals_on_those_shifts": {"margin": 0.1, "all methods": {"on_each_atom's_sign": {"agree": 8, "disagree": 0, "too_close_to_tell": 2}, "on_each_pair's_order": {"agree": 39, "disagree": 0, "too_close_to_tell": 6}}, "LAK against r²SCAN": {"on_each_atom's_sign": {"agree": 8, "disagree": 0, "too_close_to_tell": 2}, "on_each_pair's_order": {"agree": 42, "disagree": 0, "too_close_to_tell": 3}, "mean_difference": -0.009, "mean_absolute_difference_as_percent_of_the_mean_size": 2.7, "mean_absolute_difference_in_changes_between_atoms_as_percent_of_their_mean_size": 3.3}, "PBEsol against r²SCAN": {"on_each_atom's_sign": {"agree": 8, "disagree": 0, "too_close_to_tell": 2}, "on_each_pair's_order": {"agree": 40, "disagree": 0, "too_close_to_tell": 5}, "mean_difference": 0.095, "mean_absolute_difference_as_percent_of_the_mean_size": 13.9, "mean_absolute_difference_in_changes_between_atoms_as_percent_of_their_mean_size": 14.4}}, "PBEsol's initial-state shifts of all the Al atoms, with no hole": [{"layer": "amorphous Al₂O₃", "bonded_to": "four Mo and two O", "atoms": 1, "mean_eV": 0.01}, {"layer": "amorphous Al₂O₃", "bonded_to": "three Mo and three O", "atoms": 2, "mean_eV": -0.07, "range_eV": [0.02]}, {"layer": "amorphous Al₂O₃", "bonded_to": "two Mo and two O", "atoms": 1, "mean_eV": -0.28}, {"layer": "amorphous Al₂O₃", "bonded_to": "three O and two Mo", "atoms": 4, "range_eV": [-0.63, 0.19]}, {"layer": "amorphous Al₂O₃", "bonded_to": "four O and two Mo", "atoms": 1, "mean_eV": -0.06}, {"layer": "amorphous Al₂O₃", "bonded_to": "three O and one Mo", "atoms": 1, "mean_eV": -0.09}, {"layer": "amorphous Al₂O₃", "bonded_to": "four O", "atoms": 29, "mean_eV": -0.07, "range_eV": [-0.66, 0.64]}, {"layer": "amorphous Al₂O₃", "bonded_to": "five O", "atoms": 22, "mean_eV": -0.02, "range_eV": [-0.47, 0.7]}, {"layer": "amorphous Al₂O₃", "bonded_to": "six O", "atoms": 5, "mean_eV": 0.02, "range_eV": [-0.31, 0.46]}], "median minutes for one hole on 32 CPUs, with each functional starting from the last one's orbitals": {"PBEsol": 8.4, "r²SCAN": 4.7, "LAK": 4.8}, "run_times": ["single points of the ground state in VASP, in PBEsol, then r²SCAN, then LAK (245 atoms): 1,168 s on 32 vCPUs (AMD EPYC).", "single points with a core hole in VASP, in PBEsol, then r²SCAN, then LAK, 10 runs (245 atoms): 650 to 1,478 s each on 32 vCPUs (AMD EPYC, Intel Xeon)."]}